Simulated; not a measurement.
{"formula": "C8H10N2OS", "space_group": "P-1", "property": "effective masses", "method": {"name": "r²SCAN+rVV10 without spin–orbit coupling or phonons, as the bare bands' conductivity masses, averaged over each edge's carriers at 300 K", "program": "The DFT code and BoltzTraP2 26.3.1"}, "notes": ["A carrier's mass is the harmonic mean over directions.", "The distance to the next band is the least at one k-point, among the states within 0.1 eV of the edge.", "Coordinates of k are in the reciprocal axes of the conventional cell.", "The remaining notes are on the crystal's structure and ground state.", "In a crystal of molecules, the gap in r²SCAN+rVV10 was typically 35 to 45% narrower than by G₀W₀ in our tests."], "caution": "Some of these results are doubtful; see the notes after them.", "values": {"electron_mass_mₑ": 2.8, "electron_masses_by_direction_mₑ": {"at 14° from [1−11]": 1.8, "at 3° from [011]": 3.0, "at 26° from [11−1]": 6.1}, "electron_density_of_states_mass_mₑ": 4.5, "effective_density_of_conduction_states_at_300_K_per_cm3": 2.4e+20, "conduction_bottom_at": "near k = (0.15, −0.11, 0.2)", "distance_to_the_next_conduction_band_eV": 0.04, "hole_mass_mₑ": 4.2, "hole_masses_by_direction_mₑ": {"along c": 2.3, "normal to the bc plane": 4.1, "normal to the ac plane": 42}, "hole_density_of_states_mass_mₑ": 6.0, "effective_density_of_valence_states_at_300_K_per_cm3": 3.7e+20, "valence_top_at": "near k = (0.5, 0.27, 0.47)", "distance_to_the_next_valence_band_eV": 0.15}, "structure": {"cell": {"a": 6.675, "b": 8.339, "c": 8.817, "alpha": 65.04, "beta": 70.55, "gamma": 82.09}, "sites": [["C", "2i", 0.0045, 0.0049, 0.2827], ["C", "2i", 0.0065, 0.7643, 0.9876], ["C", "2i", 0.0259, 0.5141, 0.2513], ["C", "2i", 0.082, 0.3908, 0.869], ["C", "2i", 0.2033, 0.824, 0.9661], ["C", "2i", 0.2253, 0.5713, 0.2283], ["C", "2i", 0.3121, 0.7266, 0.0862], ["C", "2i", 0.3928, 0.3086, 0.4037], ["H", "2i", 0.0335, 0.1001, 0.7466], ["H", "2i", 0.0466, 0.6042, 0.6361], ["H", "2i", 0.1151, 0.9546, 0.3591], ["H", "2i", 0.1406, 0.949, 0.6441], ["H", "2i", 0.2355, 0.4359, 0.8529], ["H", "2i", 0.2734, 0.9451, 0.8574], ["H", "2i", 0.274, 0.2598, 0.2398], ["H", "2i", 0.3937, 0.5539, 0.3965], ["H", "2i", 0.3961, 0.0822, 0.3714], ["H", "2i", 0.4656, 0.7726, 0.0695], ["O", "2i", 0.109, 0.1501, 0.1253], ["N", "2i", 0.3372, 0.4794, 0.3517], ["N", "2i", 0.3417, 0.2088, 0.3375], ["S", "2i", 0.472, 0.779, 0.4452]], "relaxed_in": "r²SCAN+rVV10", "starting_structure": "a measured one from the Crystallography Open Database"}, "ground_state": {"method": "r²SCAN+rVV10", "program": "dft", "energy_above_hull_meV_per_atom": 181, "magnetic_order": "none"}, "notes_on_the_results": {"notes": ["HSE06 puts the valence top at zone-boundary point k = (0.5, 0, 0.5), so the holes' masses may differ from these."], "on_the_method": {"known_error": "We have no test on crystals of molecules or on bands as narrow as its holes', whose masses depend strongly on the functional, and whose real carriers often hop as small polarons."}}, "run_times": {"this_property": ["r²SCAN+rVV10 single point with band energies, 6 runs (44 atoms, 36 k-points): from 7 s (bands at 2 k-points) to 27 s (bands at 320 k-points) on 16 vCPUs (AMD EPYC), summing to 2.0 min.", "BoltzTraP2, band interpolation and Boltzmann transport (44 atoms, 7 bands, 592 irreducible k-points): 6 s on 4 vCPUs (Intel Xeon).", "Together these used 33 vCPU-minutes."]}}